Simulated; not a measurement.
{"formula": "Zr8RhPd3", "space_group": "P4/mmm", "property": "electron–phonon coupling and superconductivity", "method": {"name": "Harmonic phonons and their coupling to the electrons by linear response in r²SCAN, without spin–orbit coupling, and then the isotropic Eliashberg equations, with an assumed μ* of 0.13, the conventional value (arXiv:cond-mat/9604124), which we take at the phonons' root mean square energy", "program": "dft", "known_error": "In our tests on 39 superconductors it gave 0.3 to 5.5 times the measured transition temperature, and typically 1.3 times, on 20 its λ was typically 1.5 times the value inferred from experiment, and a few metals that hardly superconduct, or don't, got transitions of up to 12 K."}, "notes": ["The mesh of phonons stands for a supercell 13 Å wide. The electrons' smearing of 0.4 eV, with which the phonons were calculated, can hide a weak charge-density wave. For the sums over the Fermi surface, the phonons and their coupling were interpolated onto a much denser mesh.", "Our own script gets the gap at 0 K, which is Δ and not 2Δ, from the isotropic transition by Mitrović's fit, the coherence length from that gap, and the penetration depth from λ and the plasma energy, as means over directions for a crystal without defects."], "values": {"electron_phonon_coupling_lambda": 0.5, "lambda_by_the_element_that_moves": {"Zr": 0.23, "Rh": 0.08, "Pd": 0.19}, "three_lowest_branches_share_of_lambda_percent": 18, "most_strongly_coupled_share_of_the_zone_that_gives_half_of_lambda_percent": 46, "superconducting_temperature_K": 0.89, "superconducting_temperature_at_other_mu_star_K": {"0.10": 1.5, "0.16": 0.46}, "superconducting_temperature_anisotropic_K": 1.1, "superconducting_temperature_by_mcmillans_formula_K": 1.0, "superconducting_temperature_by_allen_and_dynes_formula_K": 1.0, "superconducting_gap_meV": 0.14, "gap_spread_percent": 80, "london_penetration_depth_nm": 60, "coherence_length_nm": 430, "sommerfeld_coefficient_with_phonon_enhancement_mJ_per_K2_per_mol_of_formula_units": 29, "states_of_both_spins_at_fermi_level_per_eV_per_atom": 0.68, "plasma_energy_eV": 4.0, "root_mean_square_fermi_speed_1e6_m_per_s": 0.42, "coupling_weighted_logarithmic_mean_phonon_energy_meV": 12, "coupling_weighted_root_mean_square_phonon_energy_meV": 14, "lambda_times_mean_square_phonon_energy_meV2": 100, "phonon_energy_below_which_half_of_lambda_lies_meV": 10, "highest_phonon_energy_meV": 29}, "structure": {"cell": {"a": 3.322, "c": 21.574}, "sites": [["Zr", "2g", 0, 0, 0.1693], ["Zr", "2g", 0, 0, 0.327], ["Zr", "2h", 0.5, 0.5, 0.0752], ["Zr", "2h", 0.5, 0.5, 0.4212], ["Rh", "1a", 0, 0, 0], ["Pd", "1b", 0, 0, 0.5], ["Pd", "2h", 0.5, 0.5, 0.2483]], "relaxed_in": "r²SCAN", "starting_structure": "a guess, made by putting other elements into another crystal's structure, and relaxing or resizing it with learned potentials"}, "ground_state": {"method": "r²SCAN", "program": "dft", "energy_above_hull_meV_per_atom": 3, "magnetic_order": "none"}, "notes_on_the_results": {"notes": ["The anisotropic transition temperature is from equations that let the gap vary over the Fermi surface, and follow the density of states away from the Fermi level. At a quarter of that temperature, the middle 90% of the states at the Fermi level have gaps of 0.08 to 0.20 meV, a spread of 80% of their mean.", "With an eighth of the points on the mesh for the Fermi surface, λ comes out within 1%, and the transition within 0.1 K. The full mesh's density of states is within 3% of the converged one. The phonons' own mesh wasn't refined. At q = (0, 0, 0.5), q = (0.5, 0, 0.5) and q = (0.5, 0.5, 0.5) in the reciprocal axes of the cell that is given, where a distortion would double the primitive cell, the phonons are merely interpolated, so an instability there could be missed."]}, "run_times": {"this_property": ["r²SCAN single point, 2 runs (12 atoms): 8 s (50 k-points) and 29 s (484 k-points) on 4 vCPUs (Intel Xeon).", "r²SCAN relaxation (12 atoms, 162 k-points, 5 steps): 17 s on 16 vCPUs (Intel Xeon).", "r²SCAN DFPT electron–phonon coupling with its ground state, Boltzmann resistivity and Eliashberg equations (12 atoms, 128 k-points, 16-point q-mesh, 3,456-point fine k- and q-mesh): 41 min on 60 vCPUs (Intel Xeon).", "Together these used 41 vCPU-hours."]}}